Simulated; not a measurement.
{"formula": "Hf3Pd4Bi2Sb2", "space_group": "I-42m", "property": "lattice thermal conductivity", "of": {"temperature_K": 600}, "method": {"name": "the phonons' Boltzmann equation with three-phonon, four-phonon and isotope scattering, and wave-like tunnelling between branches, on forces from r²SCAN", "program": "The DFT code, phono3py 4.13 and FourPhonon 1.3, with our own scripts for the force constants", "known_error": "In our test of r²SCAN near 300 K on 44 crystals that are bonded in three dimensions, it lay typically 13% above single crystals' measured values and 50% above polycrystals', and one in ten was off by a factor of 2."}, "notes": ["The crystal is taken as perfectly ordered, and any mixing of its elements on one kind of site, as in a solid solution, would usually lower the conductivity, and greatly if their masses differ widely.", "The conductivity is a mean over directions, for the perfect lattice as it is at 0 K, whether or not that survives to this temperature.", "The force constants were fitted to the forces in 126 randomly displaced supercells, with Born charges found by perturbation theory with r²SCAN.", "The strongest bonds set the cubic forces' share, which says little of a loosely held atom.", "The carriers' medians are weighted by the heat that each mode carries, and that of the free path needn't be the product of the other two. These medians follow whichever modes still carry the heat, so more scattering can raise them.", "Branches are counted from the lowest at each wavevector.", "The phonons' mesh has 810 wavevectors, and a listed mode's share of the heat is that of all its equivalent wavevectors together. The modes nearest Γ also stand for the longer waves that the mesh misses, so their shares, and those of the lowest frequencies, depend on the mesh.", "Tunnelling between branches is in the conductivity, and is left out of the shares of the heat and of the medians.", "An element's sites are numbered in the order in which the structure lists them.", "Wavevectors q are in the reciprocal axes of the conventional cell.", "The vibrations are calculated without spin–orbit coupling, which can shift them with such heavy atoms.", "The remaining notes are on the crystal's structure and ground state.", "Without spin–orbit coupling, the gap in r²SCAN of a compound of Pb, Bi or Po can be far wider than the real one, as it is in PbTe and Bi₂Te₃."], "values": {"conductivity_W_per_m_K": 2.9, "conductivity_by_axis_W_per_m_K": {"a": 3.0, "b": 3.0, "c": 2.8}, "isotopically_pure_conductivity_W_per_m_K": 2.9, "conductivity_in_100_nm_grains_W_per_m_K": 1.8, "conductivity_by_axis_within_one_100_nm_grain_W_per_m_K": {"a": 1.9, "b": 1.9, "c": 1.7}, "frequency_below_which_heat_is_carried_in_100_nm_grains_cm-1": {"50%": 42, "90%": 105}, "percent_of_heat_by_the_lowest_three_branches_in_100_nm_grains": 77, "lattice_thermal_diffusivity_mm2_per_s": 1.6, "isochoric_heat_capacity_MJ_per_m3_K": 1.76, "heat_carriers": {"median_free_path_nm": 49, "median_speed_km_per_s": 1.9, "median_lifetime_ps": 23, "percent_of_heat_capacity_that_carries_half_the_heat": 0.66}, "frequency_below_which_heat_is_carried_cm-1": {"50%": 34, "90%": 83}, "percent_of_heat_by_frequency_cm-1": {"0 to 20": 20, "20 to 40": 42, "40 to 60": 21, "60 to 80": 5, "80 to 100": 4, "100 to 120": 2, "over 120": 4}, "percent_of_heat_by_branch": {"1": 25, "2": 30, "3": 30, "4": 1, "5": 1, "6": 1, "7 to 33": 10}, "modes_that_carry_the_most_heat": [{"branch": 3, "at": "q = (1/9, 0, 0)", "equivalent_wavevectors": 4, "frequency_cm-1": 22, "speed_km_per_s": 3.7, "lifetime_ps": 65, "percent_of_heat": 5.0}, {"branch": 3, "at": "q = (1/9, 0, 1/5)", "equivalent_wavevectors": 8, "frequency_cm-1": 31, "speed_km_per_s": 3.8, "lifetime_ps": 38, "percent_of_heat": 4.9}, {"branch": 3, "at": "q = (1/9, 1/9, 1/5)", "equivalent_wavevectors": 8, "frequency_cm-1": 39, "speed_km_per_s": 3.8, "lifetime_ps": 33, "percent_of_heat": 3.9}, {"branch": 2, "at": "q = (1/9, 0, 0)", "equivalent_wavevectors": 4, "frequency_cm-1": 13, "speed_km_per_s": 2.2, "lifetime_ps": 110, "percent_of_heat": 2.9}, {"branch": 2, "at": "q = (1/9, 0, 1/5)", "equivalent_wavevectors": 8, "frequency_cm-1": 17, "speed_km_per_s": 2.2, "lifetime_ps": 67, "percent_of_heat": 2.9}, {"branch": 1, "at": "q = (1/9, 0, 0)", "equivalent_wavevectors": 4, "frequency_cm-1": 12, "speed_km_per_s": 2.1, "lifetime_ps": 120, "percent_of_heat": 2.8}, {"branch": 3, "at": "q = (0, 0, 1/5)", "equivalent_wavevectors": 2, "frequency_cm-1": 20, "speed_km_per_s": 3.8, "lifetime_ps": 75, "percent_of_heat": 2.5}, {"branch": 3, "at": "q = (1/9, 1/9, 0)", "equivalent_wavevectors": 4, "frequency_cm-1": 33, "speed_km_per_s": 3.9, "lifetime_ps": 35, "percent_of_heat": 2.4}], "heat_capacity_weighted_anharmonic_linewidth_percent_of_frequency": 1.8, "cubic_forces_at_classical_thermal_displacements_percent_of_harmonic": 22, "four_phonon_percent_of_heat_carrying_phonons_scattering": 6, "tunnelling_percent_of_conductivity": 5}, "structure": {"cell": {"a": 6.366, "c": 12.676}, "sites": [["Hf", "2a", 0, 0, 0], ["Hf", "4d", 0, 0.5, 0.25], ["Pd", "8i", 0.2375, 0.2375, 0.1334], ["Bi", "4c", 0, 0.5, 0], ["Sb", "4e", 0, 0, 0.2608]], "relaxed_in": "r²SCAN", "starting_structure": "a calculated one from the Open Quantum Materials Database"}, "ground_state": {"method": "r²SCAN", "program": "dft", "energy_above_hull_meV_per_atom": 0, "magnetic_order": "none"}, "notes_on_the_results": {"notes": ["The conductivity would be 7% higher without four-phonon scattering, and unchanged in the relaxation-time approximation.", "Our own correction for the longest sound waves, which phono3py's mesh samples poorly, gives 13% of the conductivity.", "The grains' walls are taken to scatter every phonon. The conductivity in grains includes 0.13 W/(m K) of tunnelling, which was calculated again with the walls' scattering added to the modes' widths. The values by axis within one grain include tunnelling.", "Tunnelling isn't calculated again for the mean values without four-phonon scattering and with one isotope of each element, but is held at 0.13 W/(m K).", "By the fitted force constants, the lowest optical mode at Γ is 72 cm⁻¹, moving the atoms mostly perpendicular to c, with 73% of its kinetic energy on Bi and 13% on Pd; and the lowest mode of the waves that double the cell, at q = (1/2, 1/2, 0), is 43 cm⁻¹, moving the atoms mostly perpendicular to c, with 65% of its kinetic energy on Bi, 19% on Pd and 16% on Hf (16% on Hf2). A mode can be low because its atoms are heavy, so these shares needn't show which atom is held most loosely.", "A separate calculation of its harmonic spectrum, by frozen waves, found no imaginary mode at its own wavevectors."]}, "run_times": {"this_property": ["Drawing of randomly displaced supercells: 1 s on 4 vCPUs (AMD EPYC).", "r²SCAN single point, 118 runs: from 16 s (33 atoms, 12 k-points) to 84 s (55 atoms, 12 k-points) on 16 vCPUs, summing to 74 min.", "r²SCAN single point, 12 runs (33 atoms, 9 k-points): 47 to 67 s each on 4 vCPUs (Intel Xeon), summing to 12 min.", "r²SCAN DFPT permittivity and Born charges with their ground state (11 atoms, 5×5×5 k-mesh, further k-points of its own for the field's response): 2.8 min on 16 vCPUs (Intel Xeon).", "phono3py and FourPhonon, phonon Boltzmann transport with three-phonon scattering and randomly sampled four-phonon processes, after a fit of force constants to given forces (11 atoms, 810 three-phonon q-points): 3.1 min on 16 vCPUs (Intel Xeon).", "Together these used 22 vCPU-hours."]}}